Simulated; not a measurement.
{"formula": "Ba2Cu2Zn15", "space_group": "R-3m", "property": "optical response and colour of a metal", "method": {"name": "r²SCAN", "program": "dft", "known_error": "In our tests on 21 metals, its reflectance near 633 nm missed the measured one by 4 percentage points in the median, but by 19 to 28 in copper, TiN and AuAl₂, and in an earlier test by 38 in VN."}, "notes": ["The spectrum is that of independent particles, without local fields or spin–orbit coupling. The free electrons' damping isn't calculated, but taken as 0.1 eV. The transitions between bands are smeared by 0.1 eV, and their lifetimes, which would smooth peaks and dips, are left out.", "A reflectance is a flat surface's at normal incidence, and the colour is that of its mirror reflection in daylight. They and ε are means over polarisations. The film is free-standing and has that mean ε, and the sunlight is AM1.5G. The sphere is far smaller than the wavelength, and a value for a range is a mean over photon energy.", "The lowest plasmon is taken as the first energy at which ε₁ rises through zero with an ε₂ under 2, or under 5 if that zero is sharp. The strongest peak of energy loss can lie far higher. Over 8 eV ε₁ often grazes zero, so the plasmon can be many eV wide, and another zero could have counted. Its energy hasn't been tested against measurement."], "values": {"unscreened_plasma_energy_of_free_electrons_eV": 4.16, "least_unscreened_plasma_energy_over_polarisations_eV": 3.81, "polarisation_of_plasmon_and_onset": "along c", "lowest_plasmon_eV": 11.38, "interband_onset_eV": null, "reflectance_percent": {"450 nm": 70, "550 nm": 71, "633 nm": 68, "650 nm": 68}, "permittivity_at_633_nm": {"ε1": -13, "ε2": 25}, "interband_ε2": {"0.5 eV": 131, "0.75 eV": 73, "1 eV": 51, "1.25 eV": 41, "1.5 eV": 33, "2 eV": 25, "3 eV": 11, "5 eV": 4.0}, "plasmonic_quality_−ε1/ε2_at_633_nm": 0.49, "colour_CIELAB": {"L*": 87, "a*": -1, "b*": 0, "C*": 1}, "sunlight_absorbed_by_an_opaque_piece_percent": 27, "daylight_through_a_10_nm_film_percent": 17, "width_of_hyperbolic_range_eV": 0.0, "absorption_of_a_small_sphere_in_water_um2_per_um3": {"400 to 700 nm": 12, "700 to 1350 nm": 3.3}, "mean_interband_ε2_from_800_to_2500_nm": 60}, "structure": {"cell": {"a": 9.189, "c": 13.404}, "sites": [["Ba", "6c", 0, 0, 0.3437], ["Cu", "6c", 0, 0, 0.0971], ["Zn", "9d", 0.5, 0, 0.5], ["Zn", "18f", 0.2757, 0, 0], ["Zn", "18h", 0.1607, 0.8393, 0.1747]], "relaxed_in": "r²SCAN", "starting_structure": "a calculated one from the Alexandria database"}, "ground_state": {"method": "r²SCAN", "program": "dft", "energy_above_hull_meV_per_atom": 89, "magnetic_order": "none"}, "notes_on_the_results": {"notes": ["The free electrons' plasma energy is 4.16 eV (3.8 across c and 4.8 along c). The plasmon is given for light polarised along c, where the crystal conducts best. With the transitions between bands, the lowest plasmon lies at 11.38 eV, where that polarisation's ε₁ rises through zero and ε₂, with the free electrons' part, is 0.84.", "For light polarised along c, the ε₂ of the transitions between bands is already over 1 at 0.3 eV, the lowest energy that is looked at, so no onset is given. A clear window, in which it stays under 1 just above the plasmon, is looked for only where the plasmon lies under 5 eV.", "The absorption of a small sphere of it in water has no strong, clear peak between 0.5 and 5 eV, but rises to 127 μm² per μm³ by 5 eV. The sphere's plasmon needs ε₁ near −3.5 and a small ε₂."]}, "run_times": {"this_property": ["r²SCAN single point with independent-particle optics (19 atoms, 200 k-points, 228 bands, k·p interpolation between the k-points): 5.8 min on 4 vCPUs (Intel Xeon)."]}}